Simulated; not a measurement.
{"formula": "CaCeCuSe3", "space_group": "Cmcm", "property": "band gap", "method": {"name": "HSE06, without phonons or spin–orbit coupling", "program": "dft", "known_error": "We have no test on such magnets, and in our tests on 44 magnetic insulators of 3d metals HSE06 missed the measured gap by 0.7 eV on average."}, "notes": ["Whether the gap is direct is judged in the zone of the magnetic cell, which is twice as large as the crystal's primitive cell and folds its bands.", "The remaining notes are on the crystal's structure and ground state.", "r²SCAN leaves the 4f electron of trivalent Ce at the Fermi level, which can make an insulator a metal. A partly filled 4f shell has several states in r²SCAN, and a calculation can end in one that is up to 0.1 eV per atom above the lowest.", "r²SCAN+rVV10 can choose the wrong magnetic order, or give one to a crystal that really has none."], "caution": "The crystal's structure or ground state is in some doubt; see the notes after the results.", "structure": {"cell": {"a": 4.062, "b": 13.045, "c": 11.053}, "sites": [["Ca", "4c", 0, 0.2451, 0.25], ["Ce", "4a", 0, 0, 0], ["Cu", "4c", 0, 0.5263, 0.25], ["Se", "4c", 0, 0.9145, 0.25], ["Se", "8f", 0, 0.3527, 0.5824]], "relaxed_in": "r²SCAN+rVV10", "starting_structure": "a calculated one from the Open Quantum Materials Database"}, "values": {"band_gap_eV": 1.94, "gap_type": "indirect", "least_direct_gap_eV": 2.22}, "ground_state": {"method": "r²SCAN+rVV10", "program": "dft", "energy_above_hull_meV_per_atom": 38, "band_gap_eV": 0.59, "magnetic_order": "antiferromagnetic", "kind_of_order_is_decided_in_this_method": false}, "notes_on_the_results": {"notes": ["The remaining notes are on the crystal's structure and ground state.", "The magnetic order is undecided, since the states that were compared may fill their orbitals differently."]}, "run_times": {"this_property": ["HSE06 single point with band energies (24 atoms, 15 k-points, bands at 5 k-points, spin-polarised): 32 min on 32 vCPUs (Intel Xeon)."]}}